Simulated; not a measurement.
{"material": "AuCu₃ on ZnO(000-1)", "family": "contacts to zinc oxide and gallium oxide", "design": {"semiconductor": "ZnO", "face": "(000-1)", "contact": "AuCu3"}, "name": "AuCu₃ on ZnO(000-1)", "semiconductor": "ZnO", "semiconductor_face": "(000-1)", "contact": "AuCu3", "contact_structure": "relaxed from COD 9013496", "contact_space_group": "Pm-3m", "spin": "none, so any magnetic order is left out", "terminating_element": null, "segregated_element": null, "method": "Periodic cells of alternating semiconductor and contact, each with two interfaces and its own orientation of the contact, which takes the strain. The learned potential PET-MAD chose each cell's endings and arrangement. Our DFT code then relaxed all but the semiconductor's middle in r²SCAN (PAW, 480 eV). A barrier joins r²SCAN's Fermi level to the bulk's HSE06 band edges through the electrostatic potential in that middle, with spin–orbit coupling in the valence edge. It is the named face's, and the interface energy is the mean of that face's and the opposite one's. The interface energy is against the bulk semiconductor and the strained contact, whose strain energy is the learned potential's, at the chemical potentials given, which are in the middle of any range that is left free, and against the pure element for any added atoms. That with no reservoir has each cell at the potentials that favour it least, of those that the two crystals allow. A relaxation has settled once its forces are under 0.12 eV/Å and the next step promises under 0.03 eV, or once they are under 0.35 eV/Å and two steps have gained under 0.03 eV.", "check_against_measurements": {"summary": "This method failed its comparison with measurements on such contacts. Against published electron barriers of 28 contacts on ZnO and β-Ga₂O₃, it was 0.57 eV off (root mean square), and 0.28 eV too low on average. The difference between two contacts was 0.75 eV off, which is worse than the 0.25 eV of predicting none, as it makes barriers vary with the metal far more than measured ones do. Compounds and interface energies are unchecked. That comparison came before the search was made to favour stoichiometric faces, and a rerun of most of its cases was still worse than predicting none. The calculated gaps of ZnO and β-Ga₂O₃ are only 2.50 and 4.19 eV, against a measured 3.35 (as quoted in Allen's thesis, University of Canterbury, 2008) and 4.88 (as quoted by Mock et al., Physical Review B 96, 245205, 2017), so hole barriers are probably too low. So these values are this method's, and aren't known to be a real contact's.", "properties": {}}, "notes": ["with one cell, the barrier is that of the arrangement found, and another search could give a different one", "on this polar face the barrier is rough, as the potential's slope in the semiconductor's middle is followed in a straight line to the face", "every interface is clean and at 0 K; the search lets the outer 3 to 4 Å of each crystal mix, which for a reactive metal can take up most or all of the contact, as that may be only 11 Å thick", "the search is short and can miss the lowest arrangement, and the barriers have no image lowering or band bending", "the k-mesh is shifted to leave out the zone's centre, so states at a band's very edge aren't sampled; a negative barrier means that the Fermi level lies in the band, and its size is rough", "VASP supplied the band edges' small steps from the k-mesh to the true extrema, and the spin–orbit shift", "in choosing the cells, any more or less O than a stoichiometric face has was priced at whichever end of the semiconductor's range of chemical potentials favours it least", "the search could add or remove outer atoms, so the element that meets the contact needn't be the one that usually ends this face"], "electron_barrier_eV": 0.45, "hole_barrier_eV": 2.05, "hse06_band_gap_eV": 2.5, "interface_energy_J_per_m2": 1.05, "interface_energy_with_no_reservoir_J_per_m2": 1.07, "values_are": "means over the cells", "cells_without_a_result": 0, "barrier_standard_error_eV": 0.27, "barrier_standard_error_is": "from the 0.27 eV by which such a contact's cells usually scatter", "chemical_potentials_against_the_elements_eV": {"Zn": -1.64, "O": -1.64, "Au": -0.08, "Cu": -0.03}, "cells": [{"contact_face": "(100)", "contact_strains_percent": [6.2, 2.2], "area_angstrom2": 45.4, "formula": "Au13Cu34O45Zn45", "electron_barrier_eV": 0.45, "hole_barrier_eV": 2.05, "interface_energy_J_per_m2": 1.05, "rough_electron_barrier_at_the_opposite_face_eV": 0.46, "k_mesh": [6, 4, 1], "largest_force_eV_per_angstrom": 0.088, "relaxation_settled": true, "thickest_mixed_layer_angstrom": 0.0, "contact_atoms": 47, "contact_atoms_over_3.6_angstrom_from_the_semiconductors": 36, "structure_from_the_learned_potential": {"lattice_angstrom": [[4.858, 2.805, 0.0], [-6.478, 5.61, 0.0], [-0.283, -1.175, 37.917]], "species": ["Cu", "Cu", "Cu", "Cu", "Cu", "Cu", "Cu", "Cu", "Au", "Au", "Au", "Au", "Zn", "Zn", "Zn", "Zn", "Zn", "O", "O", "O", "O", "O", "Zn", "Zn", "Zn", "Zn", "Zn", "O", "O", "O", "O", "O", "Zn", "Zn", "Zn", "Zn", "Zn", "O", "O", "O", "O", "O", "Zn", "Zn", "Zn", "Zn", "Zn", "O", "O", "O", "O", "O", "Zn", "Zn", "Zn", "Zn", "Zn", "O", "O", "O", "O", "O", "Zn", "Zn", "Zn", "Zn", "Zn", "O", "O", "O", "O", "O", "Zn", "Zn", "Zn", "Zn", "Zn", "O", "O", "O", "O", "O", "Zn", "Zn", "Zn", "Zn", "Zn", "O", "O", "O", "O", "O", "Zn", "Zn", "Zn", "Zn", "Zn", "O", "O", "O", "O", "O", "Cu", "Cu", "Cu", "Cu", "Cu", "Au", "Au", "Au", "Cu", "Cu", "Cu", "Cu", "Cu", "Cu", "Cu", "Cu", "Cu", "Cu", "Au", "Cu", "Au", "Cu", "Au", "Cu", "Cu", "Cu", "Cu", "Cu", "Cu", "Cu", "Au", "Cu", "Au", "Cu", "Au"], "cartesian_positions_angstrom": [[-2.992, 4.888, -14.832], [-0.559, 6.276, -14.832], [4.578, 2.972, -14.821], [-1.669, 2.572, -14.821], [2.162, 1.59, -14.801], [0.782, 3.977, -14.799], [1.345, 5.8, -13.142], [-2.455, 6.775, -13.142], [2.686, 3.485, -13.023], [-4.83, 5.245, -12.997], [-1.167, 4.506, -12.99], [0.246, 2.072, -12.978], [-1.595, 2.801, -10.852], [0.0, 0.039, -10.843], [-3.223, 5.587, -10.829], [-0.02, 5.643, -10.811], [1.62, 2.813, -10.664], [-3.228, 3.719, -10.149], [-1.642, 6.579, -10.146], [-4.837, 6.538, -10.099], [-0.005, 3.771, -10.095], [3.265, 3.766, -10.086], [-3.233, 3.739, -8.143], [-1.624, 6.559, -8.141], [-4.851, 6.54, -8.108], [-0.006, 3.755, -8.105], [3.251, 3.754, -8.094], [1.621, 2.811, -7.522], [-0.002, 5.631, -7.526], [-3.227, 5.607, -7.525], [-1.614, 8.417, -7.508], [-1.621, 2.818, -7.507], [-3.235, 5.61, -5.534], [-1.621, 2.812, -5.518], [-0.0, 5.617, -5.535], [0.002, 0.0, -5.519], [1.62, 2.808, -5.528], [1.624, 0.939, -4.913], [-3.241, 3.745, -4.91], [-1.619, 6.546, -4.911], [3.24, 3.744, -4.912], [0.003, 3.748, -4.914], [1.619, 0.935, -2.929], [-3.239, 3.74, -2.929], [-1.619, 6.545, -2.929], [3.239, 3.74, -2.929], [0.0, 3.74, -2.929], [-3.239, 5.61, -2.296], [-1.619, 2.805, -2.296], [0.0, 5.61, -2.296], [0.0, 0.0, -2.296], [1.619, 2.805, -2.296], [-3.239, 5.61, -0.316], [-1.619, 2.805, -0.316], [0.0, 5.61, -0.316], [0.0, 0.0, -0.316], [1.619, 2.805, -0.316], [1.619, 0.935, 0.316], [-3.239, 3.74, 0.316], [-1.619, 6.545, 0.316], [3.239, 3.74, 0.316], [0.0, 3.74, 0.316], [1.619, 0.935, 2.296], [-3.239, 3.74, 2.296], [-1.619, 6.545, 2.296], [3.239, 3.74, 2.296], [0.0, 3.74, 2.296], [-3.239, 5.61, 2.929], [-1.619, 2.805, 2.929], [0.0, 5.61, 2.929], [0.0, 0.0, 2.929], [1.619, 2.805, 2.929], [-3.236, 5.598, 4.907], [-1.624, 2.808, 4.907], [0.001, 5.607, 4.9], [-0.002, -0.008, 4.903], [1.614, 2.803, 4.904], [1.62, 0.93, 5.52], [-3.245, 3.733, 5.554], [-1.617, 6.537, 5.537], [3.237, 3.739, 5.521], [-0.002, 3.742, 5.539], [-4.85, 6.536, 7.491], [3.242, 3.743, 7.493], [-1.606, 6.524, 7.512], [-0.004, 3.752, 7.515], [-3.267, 3.715, 7.538], [-1.618, 8.408, 8.11], [1.621, 2.8, 8.112], [-3.235, 5.6, 8.128], [-1.619, 2.804, 8.134], [-0.017, 5.595, 8.225], [0.003, 0.008, 10.065], [1.646, 2.787, 10.067], [-3.207, 5.599, 10.089], [-1.592, 2.826, 10.097], [-0.046, 5.578, 10.235], [3.24, 3.746, 10.686], [-4.847, 6.523, 10.685], [-3.238, 3.728, 10.696], [0.032, 3.687, 10.794], [-1.654, 6.58, 10.792], [-4.729, 6.058, 12.55], [-2.208, 7.215, 12.545], [3.039, 4.162, 12.556], [0.503, 3.001, 12.553], [-3.257, 3.719, 12.59], [2.394, 2.302, 14.247], [-0.308, 6.949, 14.262], [-1.379, 3.267, 14.277], [-0.035, 0.901, 14.288], [1.088, 4.67, 14.338], [-2.776, 5.549, 14.344], [2.952, 4.171, 16.042], [-2.196, 7.44, 16.021], [-4.644, 6.045, 16.041], [-3.276, 3.707, 16.051], [-0.843, 5.112, 16.04], [0.512, 2.778, 16.023], [-0.034, 0.902, 17.798], [2.396, 2.304, 17.796], [-2.737, 5.578, 17.804], [-0.309, 6.981, 17.81], [1.049, 4.641, 17.804], [-1.378, 3.239, 17.808], [2.934, 4.168, 19.566], [-2.199, 7.45, 19.567], [-4.622, 6.051, 19.565], [-3.271, 3.706, 19.566], [-0.844, 5.111, 19.565], [0.513, 2.77, 19.564], [-0.031, 0.903, 21.334], [2.394, 2.304, 21.344], [-2.734, 5.578, 21.329], [-0.304, 6.986, 21.324], [1.046, 4.639, 21.329], [-1.376, 3.235, 21.324]]}, "structure_relaxed_in_r2scan": {"lattice_angstrom": [[4.858, 2.805, 0.0], [-6.478, 5.61, 0.0], [-0.283, -1.167, 37.896]], "species": ["Cu", "Cu", "Cu", "Cu", "Cu", "Cu", "Cu", "Cu", "Au", "Au", "Au", "Au", "Zn", "Zn", "Zn", "Zn", "Zn", "O", "O", "O", "O", "O", "Zn", "Zn", "Zn", "Zn", "Zn", "O", "O", "O", "O", "O", "Zn", "Zn", "Zn", "Zn", "Zn", "O", "O", "O", "O", "O", "Zn", "Zn", "Zn", "Zn", "Zn", "O", "O", "O", "O", "O", "Zn", "Zn", "Zn", "Zn", "Zn", "O", "O", "O", "O", "O", "Zn", "Zn", "Zn", "Zn", "Zn", "O", "O", "O", "O", "O", "Zn", "Zn", "Zn", "Zn", "Zn", "O", "O", "O", "O", "O", "Zn", "Zn", "Zn", "Zn", "Zn", "O", "O", "O", "O", "O", "Zn", "Zn", "Zn", "Zn", "Zn", "O", "O", "O", "O", "O", "Cu", "Cu", "Cu", "Cu", "Cu", "Au", "Au", "Au", "Cu", "Cu", "Cu", "Cu", "Cu", "Cu", "Cu", "Cu", "Cu", "Cu", "Au", "Cu", "Au", "Cu", "Au", "Cu", "Cu", "Cu", "Cu", "Cu", "Cu", "Cu", "Au", "Cu", "Au", "Cu", "Au"], "cartesian_positions_angstrom": [[-2.992, 4.878, -14.846], [-0.562, 6.264, -14.84], [4.581, 2.956, -14.837], [-1.665, 2.568, -14.831], [2.157, 1.573, -14.81], [0.771, 3.968, -14.817], [1.342, 5.791, -13.138], [-2.456, 6.762, -13.136], [2.681, 3.476, -13.046], [-4.83, 5.227, -12.993], [-1.177, 4.493, -12.988], [0.24, 2.055, -12.954], [-1.584, 2.806, -10.867], [0.013, 0.048, -10.852], [-3.235, 5.594, -10.844], [-0.023, 5.633, -10.836], [1.625, 2.817, -10.697], [-3.23, 3.717, -10.158], [-1.643, 6.58, -10.153], [-4.833, 6.546, -10.085], [0.003, 3.771, -10.087], [3.268, 3.766, -10.09], [-3.234, 3.736, -8.173], [-1.626, 6.558, -8.17], [-4.852, 6.54, -8.12], [-0.006, 3.754, -8.121], [3.25, 3.752, -8.118], [1.621, 2.812, -7.506], [-0.004, 5.633, -7.52], [-3.225, 5.602, -7.518], [-1.617, 8.414, -7.499], [-1.624, 2.816, -7.499], [-3.234, 5.608, -5.543], [-1.622, 2.812, -5.527], [-0.001, 5.619, -5.545], [0.002, -0.001, -5.527], [1.62, 2.808, -5.531], [1.625, 0.936, -4.905], [-3.242, 3.743, -4.9], [-1.62, 6.544, -4.901], [3.241, 3.744, -4.901], [0.001, 3.748, -4.905], [1.619, 0.935, -2.929], [-3.239, 3.74, -2.929], [-1.619, 6.545, -2.929], [3.239, 3.74, -2.929], [0.0, 3.74, -2.929], [-3.239, 5.61, -2.296], [-1.619, 2.805, -2.296], [0.0, 5.61, -2.296], [0.0, 0.0, -2.296], [1.619, 2.805, -2.296], [-3.239, 5.61, -0.316], [-1.619, 2.805, -0.316], [0.0, 5.61, -0.316], [0.0, 0.0, -0.316], [1.619, 2.805, -0.316], [1.619, 0.935, 0.316], [-3.239, 3.74, 0.316], [-1.619, 6.545, 0.316], [3.239, 3.74, 0.316], [0.0, 3.74, 0.316], [1.619, 0.935, 2.296], [-3.239, 3.74, 2.296], [-1.619, 6.545, 2.296], [3.239, 3.74, 2.296], [0.0, 3.74, 2.296], [-3.239, 5.61, 2.929], [-1.619, 2.805, 2.929], [0.0, 5.61, 2.929], [0.0, 0.0, 2.929], [1.619, 2.805, 2.929], [-3.236, 5.598, 4.911], [-1.623, 2.808, 4.911], [0.001, 5.606, 4.903], [-0.002, -0.009, 4.907], [1.615, 2.803, 4.907], [1.621, 0.929, 5.515], [-3.246, 3.731, 5.55], [-1.616, 6.536, 5.534], [3.238, 3.738, 5.517], [-0.002, 3.741, 5.537], [-4.85, 6.534, 7.492], [3.242, 3.743, 7.494], [-1.604, 6.523, 7.516], [-0.002, 3.752, 7.519], [-3.267, 3.712, 7.539], [-1.619, 8.407, 8.101], [1.623, 2.796, 8.104], [-3.235, 5.597, 8.118], [-1.619, 2.803, 8.126], [-0.016, 5.594, 8.221], [0.004, 0.01, 10.07], [1.652, 2.782, 10.072], [-3.21, 5.593, 10.091], [-1.594, 2.825, 10.103], [-0.044, 5.574, 10.251], [3.24, 3.749, 10.674], [-4.845, 6.515, 10.671], [-3.238, 3.725, 10.692], [0.038, 3.678, 10.776], [-1.658, 6.579, 10.772], [-4.719, 6.056, 12.556], [-2.202, 7.218, 12.548], [3.024, 4.159, 12.562], [0.494, 2.989, 12.559], [-3.257, 3.724, 12.601], [2.395, 2.302, 14.251], [-0.309, 6.946, 14.269], [-1.38, 3.267, 14.286], [-0.036, 0.899, 14.269], [1.087, 4.669, 14.33], [-2.772, 5.551, 14.34], [2.958, 4.164, 16.04], [-2.198, 7.437, 16.023], [-4.652, 6.047, 16.034], [-3.277, 3.704, 16.055], [-0.842, 5.11, 16.036], [0.514, 2.779, 16.021], [-0.034, 0.9, 17.792], [2.394, 2.299, 17.784], [-2.74, 5.575, 17.787], [-0.314, 6.98, 17.798], [1.05, 4.637, 17.789], [-1.373, 3.237, 17.795], [2.931, 4.165, 19.552], [-2.202, 7.45, 19.551], [-4.619, 6.046, 19.554], [-3.272, 3.702, 19.543], [-0.845, 5.11, 19.548], [0.512, 2.764, 19.55], [-0.034, 0.9, 21.32], [2.391, 2.3, 21.322], [-2.736, 5.572, 21.31], [-0.305, 6.981, 21.297], [1.044, 4.638, 21.31], [-1.379, 3.235, 21.294]]}}], "run_times": ["structure search with the learned potential PET-MAD, 2 runs (82 to 137 atoms): 450 to 777 s each on 16 vCPUs (AMD EPYC).", "r²SCAN relaxation in our DFT code (137 atoms): 226 s on 16 vCPUs (Intel Xeon).", "r²SCAN single point in our DFT code (137 atoms): 1,881 s on 16 vCPUs (Intel Xeon)."]}